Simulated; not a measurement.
{"step": "SiClCH2CHCH2* → CH2CHCH2* + SiCl*", "face": "NiSi(111)", "about": "Part of a network of reactions for the thermal atomic layer deposition of NiSi on itself. The slab was cut from the crystal at rev-vdW-DF2's lattice (a = 5.156, b = 3.364, c = 5.600 Å), and is 8.2 Å thick, with its lowest 57% of atoms held and Ni and Si outermost. In rev-vdW-DF2 it had the lowest surface energy, by only 1 to 3%, of 39 endings of 9 low-index faces that aren't polar, each in its smallest cell, at chemical potentials midway between those of the film's equilibria with its two neighbouring solids. In rev-vdW-DF2's tests of this slab with Cl, CO and an adatom, a finer k-mesh than the energies' moved an energy of adsorption by up to 0.01 eV (0.8%), a wider cell (where the site was the same) by 0.009 eV (0.7%), and more held layers by 0.03 eV (2.3%), where the percentages are of those energies' mean size.", "method": "Plane-wave PAW DFT in our DFT code. rev-vdW-DF2 made the structures and vibrations, from starts that learned potentials proposed, and r²SCAN+rVV10, optB88-vdW and RPBE are single points on those structures. optB88-vdW is close kin to rev-vdW-DF2, so their agreement shows little, and RPBE has no dispersion, so it binds large fragments too weakly. A star marks what is adsorbed. Each fragment is alone in its cell on a clean face, where a film that grows is crowded and rough. Energies are electronic, with no zero-point energy unless they say so. The slab is Ni42Si48, with its lowest 51 atoms held, in a cell of 1.16 nm² by 25 Å, with a dipole correction. Its k-mesh is 2×2 shifted for structures and 3×3 shifted for energies, which are extrapolated from a Gaussian smearing of 0.2 eV. Each energy had a search for lower electronic states. rev-vdW-DF2's also tested for a magnet, and the other methods have spin only where it found one. Wavenumbers are with the slab held still, so by the reduced mass the stretch of a bond to one of its atoms is too low, by up to about half where that atom is much the lighter. Reactants and products are each at their lowest found, and apart, from runs that aren't among those timed here. Atoms count as bonded within 1.22 times the sum of their covalent radii plus 0.1 Å, and hollows of different stacking aren't told apart.", "search": "The learned potential PET-MAD began 18 scans and 40 guesses with the bonds half made, and refined the lowest, which it also tried at 24 other places. Another learned potential climbed from 32 copies of the lowest tops. DFT tried 2 of the lowest paths, and a lower one may exist. Moves between sites and conformers are taken to be faster than the step. One calculator jumped between all these structures, which is the likely cause of any warning on its trajectory's energy.", "known_errors": ["Against 15 barriers of small molecules on Ru, Rh, Ir and NiAl, derived from measurements (three are those of functionals that match molecular beams, one of them RPBE), the mean absolute error was 0.41 eV (46% of the mean size) in rev-vdW-DF2, 0.50 (55%) in r²SCAN+rVV10, 0.35 (39%) in optB88-vdW and 0.16 (18%) in RPBE. On average rev-vdW-DF2 put the 7 from the gas 0.56 eV (77%) too low, the 5 splittings on the surface 0.29 eV (31%) too low and the 3 recombinations 0.28 eV (22%) too high. In rev-vdW-DF2, 29 differences between them of over 0.2 eV (0.87 on average) were 58% off, and 86% had the right sign. So rev-vdW-DF2 missed our pass mark (0.2 eV and 25%, with differences under 50% off and 85% right in sign). RPBE met it. Trends between faces are barely tested. No measured case had a halogen, a precursor or a large ligand, or was on Mo or a silicide.", "A random 162 steps were searched again on PET-MAD alone, about three times as hard and from another seed. In rev-vdW-DF2 its top was over 0.1 eV lower (about 14% of a typical barrier) in 24, and that much higher in 11. Only 10 of the lower ones were converged saddles that lead to the products, and those were at most 0.5 eV lower.", "As a test of the program alone, VASP made r²SCAN+rVV10 single points on the same structures for 1099 steps of smaller fragments without spin. Its barriers differed from our DFT code's by a mean 0.004 eV (0.6% of their mean size), and by at most 0.03."], "outcome": "The top is a saddle that was converged on DFT's forces, with a negative curvature along its mode. DFT relaxations from its two sides gave the structures before and after it. Those could stop at 0.05 eV/Å, so either may be a shelf and no true minimum.", "top_above_the_reactants_eV": {"rev-vdW-DF2": 0.98, "r²SCAN+rVV10": 1.09, "optB88-vdW": 0.97, "RPBE": 0.95, "range": "0.14 eV, 14% of their mean size (0.12 eV without RPBE)"}, "reaction_energy_eV": {"rev-vdW-DF2": -0.71, "r²SCAN+rVV10": -0.89, "optB88-vdW": -0.66, "RPBE": -0.72, "range": "0.23 eV, 31% of their mean size (0.23 eV without RPBE)", "signs": "agree"}, "rates": {"about": "By transition-state theory, at kT/h over the highest in free energy of the top and the two sides, with no tunnelling, diffusion or count of equivalent paths. Where two fragments meet, a constant is per site, and is to be multiplied by both coverages. The adsorbate's atoms vibrate harmonically on a rigid slab, with imaginary modes and those under 50 cm⁻¹ raised to that, which understates the entropy of what is loosely bound.", "°C": [200, 300, 400], "forward": {"rev-vdW-DF2_zero_point_change_to_the_top_eV": -0.04, "rev-vdW-DF2_prefactor_over_the_top_at_300_°C_per_s": "4.5e+13", "log10_rate_constant_per_s": {"rev-vdW-DF2": [3.5, 5.4, 6.7], "r²SCAN+rVV10": [2.4, 4.4, 5.9], "optB88-vdW": [3.7, 5.5, 6.8], "RPBE": [3.9, 5.7, 6.9], "range": [1.5, 1.3, 1.0], "range_without_RPBE": [1.3, 1.1, 0.9]}}, "backward": {"rev-vdW-DF2_zero_point_change_to_the_top_eV": -0.03, "rev-vdW-DF2_prefactor_over_the_top_at_300_°C_per_s": "5.0e+13", "log10_rate_constant_per_s": {"rev-vdW-DF2": [-4.1, -1.0, 1.3], "r²SCAN+rVV10": [-7.2, -3.5, -0.8], "optB88-vdW": [-3.4, -0.3, 1.8], "RPBE": [-3.8, -0.7, 1.5], "range": [3.8, 3.2, 2.6], "range_without_RPBE": [3.8, 3.2, 2.6]}}}, "in_rev-vdW-DF2": {"apart": {"SiClCH2CHCH2*": "C to 1 Si (×2); Si to 1 Ni and 2 Si", "CH2CHCH2*": "C to 1 Si (×3)", "SiCl*": "Si to 2 Ni and 3 Si"}, "along_the_path": {"before": {"eV_against_the_top_on_the_structures_mesh": -0.99, "parting_C6–Si9_Å": 1.91, "bonded": "C to 1 Si (×2); Si to 1 Ni and 2 Si"}, "top": {"eV_against_the_top_on_the_structures_mesh": 0.0, "parting_C6–Si9_Å": 2.44, "bonded": "C to 1 Si; Si to 1 Ni and 3 Si"}, "after": {"eV_against_the_top_on_the_structures_mesh": -0.42, "parting_C6–Si9_Å": 4.65, "bonded": "C to 1 Si; Si to 1 Ni and 3 Si"}}, "at_the_top": {"bonds_to_the_slab_Å": {"C1–Si(s)": [1.96], "Si9–Si(s)": [2.35, 2.52, 2.63], "Si9–Ni(s)": [2.36]}, "own_bonds_Å": {"C1–C4": 1.47, "C4–C6": 1.38, "Si9–Cl10": 2.13}, "bader_charge_e": -0.51, "bader_charges_e": {"C1": -0.57, "C4": -0.04, "C6": -0.18, "Si9": 0.79, "Cl10": -0.73}, "work_function_eV": {"clean": 4.92, "with_it": 4.57}, "d_band_centre_of_the_bonded_atoms_when_clean_eV": -1.9, "largest_move_of_a_slab_atom_Å": 0.59, "wavenumbers_cm-1": "190i 64 83 109 130 142 180 192 294 303 372 455 505 699 740 846 911 963 1009 1052 1185 1247 1361 1408 1505 2937 3001 3022 3043 3115", "structure_Å": "C1 0.00 0.00 1.98; H2 0.54 -0.82 2.49; H3 0.43 0.97 2.28; C4 -1.45 -0.04 2.22; H5 -2.00 0.87 1.98; C6 -2.14 -1.11 2.72; H7 -3.18 -0.97 3.05; H8 -1.60 -1.94 3.17; Si9 -3.00 -2.61 1.00; Cl10 -3.41 -4.01 2.56; Si(s) 0.46 -0.11 0.08; Si(s) -4.13 -4.10 -0.68; Ni(s) -4.73 -1.74 -0.34; Si(s) -2.72 -0.47 -0.48; Si(s) -1.02 -3.04 -0.20"}}, "doubts": ["Some of these results are doubtful; see the notes after them."], "notes_on_the_results": {"doubts": ["SiClCH2CHCH2* moves an atom of the slab by 1.18 Å, so it doesn't simply lie on the face as that was cut."]}, "run_times": ["a search for a fragment's poses with the learned potential PET-MAD (100 atoms): 1,097 s on 16 vCPUs (AMD EPYC).", "a search for a step's saddles with the learned potential PET-MAD (100 atoms): 1,982 s on 16 vCPUs (AMD EPYC).", "rev-vdW-DF2 search for a saddle and its ends in our DFT code, with the learned potential PET-MAD choosing the steps (100 atoms): 940 s on 16 vCPUs (AMD EPYC).", "rev-vdW-DF2 relaxation of a slab in our DFT code (90 atoms): 40 s on 16 vCPUs (AMD EPYC).", "rev-vdW-DF2 single point on a slab in our DFT code, with a search for lower electronic states, 3 runs (90 to 100 atoms): 27 to 462 s each on 16 vCPUs (AMD EPYC).", "r²SCAN+rVV10 single point on a slab in our DFT code, with a search for lower electronic states, 2 runs (90 to 100 atoms): 126 to 230 s each on 16 vCPUs (AMD EPYC).", "optB88-vdW single point on a slab in our DFT code, with a search for lower electronic states, 2 runs (90 to 100 atoms): 44 to 87 s each on 16 vCPUs (AMD EPYC).", "RPBE single point on a slab in our DFT code, with a search for lower electronic states, 2 runs (90 to 100 atoms): 29 to 57 s each on 16 vCPUs (AMD EPYC).", "searches for saddles and their ends with a learned potential, and not DFT (100 atoms): 13 s on one shared H100.", "rev-vdW-DF2 force constants of an adsorbate by finite differences in our DFT code, 2 runs (100 atoms): 672 to 757 s each on 16 vCPUs (AMD EPYC)."]}